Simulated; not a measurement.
{"formula": "GeS", "space_group": "P2_12_12_1", "property": "infrared spectrum", "method": {"name": "r²SCAN, from the harmonic vibrations at Γ and the Born charges", "program": "dft", "known_error": "In our tests of r²SCAN on 200 measured infrared and Raman lines of 41 crystals, half of the frequencies were within 1.6% and nine in ten within 7%, soft ones worst, but no intensity was compared with a measurement."}, "notes": ["By symmetry, the optical modes are 12A, seen in Raman spectra alone; and 11B1 + 11B2 + 11B3, seen in both Raman and infrared spectra.", "Only a few kinds of bond are examined in naming a mode's motion, so it may also stretch others.", "The lines are at their harmonic, transverse frequencies. Stability away from Γ wasn't calculated. Intensities are areas, averaged over directions and for a mole of the formula as it's written. A relative one has the largest as 100, and is null where symmetry forbids the line. Brackets give the direction of the field that is absorbed. Only the main shares of the kinetic energy are given.", "The remaining notes are on the crystal's structure and ground state.", "The gap in r²SCAN is typically 20 to 30% too narrow, by our tests."], "caution": "Some of these results are doubtful; see the notes after them.", "values": {"infrared_active_lines": 33, "strongest_line_cm-1": 264, "its_intensity_km_per_mol": 133, "total_intensity_km_per_mol": 894, "highest_polar_longitudinal_frequency_cm-1": 333, "lines": [{"frequency_cm-1": 33, "symmetry": "A", "relative_intensity": null, "raman_active": true, "kinetic_energy": "Ge 68%, S 32%"}, {"frequency_cm-1": 44, "symmetry": "A", "relative_intensity": null, "raman_active": true, "kinetic_energy": "Ge 71%, S 29%"}, {"frequency_cm-1": 58, "symmetry": "B1 (∥ c)", "relative_intensity": 3, "raman_active": true, "kinetic_energy": "Ge 74%, S 26%"}, {"frequency_cm-1": 62, "symmetry": "B1 (∥ c)", "relative_intensity": 0, "raman_active": true, "kinetic_energy": "Ge 69%, S 31%"}, {"frequency_cm-1": 73, "symmetry": "B2 (∥ b)", "relative_intensity": 0, "raman_active": true, "kinetic_energy": "Ge 67%, S 33%"}, {"frequency_cm-1": 75, "symmetry": "B3 (∥ a)", "relative_intensity": 0, "raman_active": true, "kinetic_energy": "Ge 76%, S 24%"}, {"frequency_cm-1": 77, "symmetry": "A", "relative_intensity": null, "raman_active": true, "kinetic_energy": "Ge 74%, S 26%"}, {"frequency_cm-1": 88, "symmetry": "B2 (∥ b)", "relative_intensity": 0, "raman_active": true, "kinetic_energy": "Ge 81%, S 19%"}, {"frequency_cm-1": 90, "symmetry": "A", "relative_intensity": null, "raman_active": true, "kinetic_energy": "Ge 72%, S 28%"}, {"frequency_cm-1": 94, "symmetry": "B3 (∥ a)", "relative_intensity": 0, "raman_active": true, "kinetic_energy": "Ge 75%, S 25%"}, {"frequency_cm-1": 94, "symmetry": "B2 (∥ b)", "relative_intensity": 0, "raman_active": true, "kinetic_energy": "Ge 77%, S 23%"}, {"frequency_cm-1": 102, "symmetry": "B1 (∥ c)", "relative_intensity": 0, "raman_active": true, "kinetic_energy": "Ge 79%, S 21%"}, {"frequency_cm-1": 106, "symmetry": "A", "relative_intensity": null, "raman_active": true, "kinetic_energy": "Ge 70%, S 30%"}, {"frequency_cm-1": 107, "symmetry": "B3 (∥ a)", "relative_intensity": 2, "raman_active": true, "kinetic_energy": "Ge 80%, S 20%"}, {"frequency_cm-1": 107, "symmetry": "B2 (∥ b)", "relative_intensity": 31, "raman_active": true, "kinetic_energy": "Ge 75%, S 25%"}, {"frequency_cm-1": 112, "symmetry": "B3 (∥ a)", "relative_intensity": 6, "raman_active": true, "kinetic_energy": "Ge 81%, S 19%"}, {"frequency_cm-1": 122, "symmetry": "A", "relative_intensity": null, "raman_active": true, "kinetic_energy": "Ge 68%, S 32%"}, {"frequency_cm-1": 123, "symmetry": "B3 (∥ a)", "relative_intensity": 1, "raman_active": true, "kinetic_energy": "Ge 83%, S 17%"}, {"frequency_cm-1": 124, "symmetry": "B1 (∥ c)", "relative_intensity": 12, "raman_active": true, "kinetic_energy": "Ge 93%"}, {"frequency_cm-1": 131, "symmetry": "B2 (∥ b)", "relative_intensity": 4, "raman_active": true, "kinetic_energy": "Ge 82%, S 18%"}, {"frequency_cm-1": 132, "symmetry": "B1 (∥ c)", "relative_intensity": 1, "raman_active": true, "kinetic_energy": "Ge 85%"}, {"frequency_cm-1": 160, "symmetry": "A", "relative_intensity": null, "raman_active": true, "kinetic_energy": "S 61%, Ge 39%", "motion": "stretches Ge–S"}, {"frequency_cm-1": 179, "symmetry": "B2 (∥ b)", "relative_intensity": 79, "raman_active": true, "kinetic_energy": "S 64%, Ge 36%", "motion": "stretches Ge–S"}, {"frequency_cm-1": 210, "symmetry": "B3 (∥ a)", "relative_intensity": 66, "raman_active": true, "kinetic_energy": "S 76%, Ge 24%", "motion": "stretches Ge–S"}, {"frequency_cm-1": 211, "symmetry": "B1 (∥ c)", "relative_intensity": 73, "raman_active": true, "kinetic_energy": "S 89%", "motion": "stretches Ge–S"}, {"frequency_cm-1": 213, "symmetry": "A", "relative_intensity": null, "raman_active": true, "kinetic_energy": "S 64%, Ge 36%", "motion": "stretches Ge–S"}, {"frequency_cm-1": 227, "symmetry": "B3 (∥ a)", "relative_intensity": 55, "raman_active": true, "kinetic_energy": "S 83%, Ge 17%", "motion": "stretches Ge–S"}, {"frequency_cm-1": 229, "symmetry": "B1 (∥ c)", "relative_intensity": 0, "raman_active": true, "kinetic_energy": "S 73%, Ge 27%", "motion": "stretches Ge–S"}, {"frequency_cm-1": 230, "symmetry": "A", "relative_intensity": null, "raman_active": true, "kinetic_energy": "S 66%, Ge 34%", "motion": "stretches Ge–S"}, {"frequency_cm-1": 237, "symmetry": "B2 (∥ b)", "relative_intensity": 5, "raman_active": true, "kinetic_energy": "S 71%, Ge 29%", "motion": "stretches Ge–S"}, {"frequency_cm-1": 247, "symmetry": "B2 (∥ b)", "relative_intensity": 0, "raman_active": true, "kinetic_energy": "S 80%, Ge 20%", "motion": "stretches Ge–S"}, {"frequency_cm-1": 251, "symmetry": "A", "relative_intensity": null, "raman_active": true, "kinetic_energy": "S 79%, Ge 21%", "motion": "stretches Ge–S"}, {"frequency_cm-1": 254, "symmetry": "B1 (∥ c)", "relative_intensity": 1, "raman_active": true, "kinetic_energy": "S 82%, Ge 18%", "motion": "stretches Ge–S"}, {"frequency_cm-1": 259, "symmetry": "B3 (∥ a)", "relative_intensity": 9, "raman_active": true, "kinetic_energy": "S 84%, Ge 16%", "motion": "stretches Ge–S"}, {"frequency_cm-1": 262, "symmetry": "B2 (∥ b)", "relative_intensity": 0, "raman_active": true, "kinetic_energy": "S 86%", "motion": "stretches Ge–S"}, {"frequency_cm-1": 264, "symmetry": "B3 (∥ a)", "relative_intensity": 100, "raman_active": true, "kinetic_energy": "S 71%, Ge 29%", "motion": "stretches Ge–S"}, {"frequency_cm-1": 265, "symmetry": "B1 (∥ c)", "relative_intensity": 50, "raman_active": true, "kinetic_energy": "S 76%, Ge 24%", "motion": "stretches Ge–S"}, {"frequency_cm-1": 266, "symmetry": "A", "relative_intensity": null, "raman_active": true, "kinetic_energy": "S 79%, Ge 21%", "motion": "stretches Ge–S"}, {"frequency_cm-1": 274, "symmetry": "B3 (∥ a)", "relative_intensity": 0, "raman_active": true, "kinetic_energy": "S 77%, Ge 23%", "motion": "stretches Ge–S"}, {"frequency_cm-1": 276, "symmetry": "A", "relative_intensity": null, "raman_active": true, "kinetic_energy": "S 74%, Ge 26%", "motion": "stretches Ge–S"}, {"frequency_cm-1": 285, "symmetry": "B1 (∥ c)", "relative_intensity": 80, "raman_active": true, "kinetic_energy": "S 73%, Ge 27%", "motion": "stretches Ge–S"}, {"frequency_cm-1": 299, "symmetry": "B1 (∥ c)", "relative_intensity": 2, "raman_active": true, "kinetic_energy": "S 76%, Ge 24%", "motion": "stretches Ge–S"}, {"frequency_cm-1": 303, "symmetry": "B2 (∥ b)", "relative_intensity": 60, "raman_active": true, "kinetic_energy": "S 80%, Ge 20%", "motion": "stretches Ge–S"}, {"frequency_cm-1": 307, "symmetry": "B2 (∥ b)", "relative_intensity": 11, "raman_active": true, "kinetic_energy": "S 72%, Ge 28%", "motion": "stretches Ge–S"}, {"frequency_cm-1": 316, "symmetry": "B3 (∥ a)", "relative_intensity": 19, "raman_active": true, "kinetic_energy": "S 73%, Ge 27%", "motion": "stretches Ge–S"}]}, "structure": {"cell": {"a": 5.689, "b": 5.739, "c": 11.359}, "sites": [["Ge", "4a", 0.2309, 0.1453, 0.2509], ["Ge", "4a", 0.2343, 0.4844, 0.971], ["S", "4a", 0.1846, 0.5803, 0.2615], ["S", "4a", 0.1886, 0.8989, 0.544]], "relaxed_in": "r²SCAN", "starting_structure": "a calculated one from the Alexandria database"}, "ground_state": {"method": "r²SCAN", "program": "dft", "energy_above_hull_meV_per_atom": 95, "magnetic_order": "none"}, "notes_on_the_results": {"notes": ["The Born charges, as means over directions and each element's atoms, are 2.45 for Ge and −2.45 for S. A line's dipole needn't follow from the mean Born charges, since their principal values run from 1.45 to 3.23 for Ge and from −3.57 to −0.88 for S.", "In this method a strain lowers the structure's energy, so it is mechanically unstable, and these values are for it undistorted.", "The remaining notes are on the crystal's structure and ground state.", "Another structure of this formula, a measured one (COD 2107064) in space group Pnma, whose strongest bonds, judged by their lengths, form layers, lies 51 meV per atom below the crystal."]}, "run_times": {"this_property": ["r²SCAN DFPT Γ-point phonons, permittivity and Born charges with their ground state (16 atoms, 64 k-points, further k-points of its own for the field's response): 3.5 min on 16 vCPUs (Intel Xeon)."]}}